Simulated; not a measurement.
{"formula": "YPtZnGe2", "space_group": "I-4m2", "property": "optical response and colour of a metal", "method": {"name": "r²SCAN", "program": "dft", "known_error": "In our tests on 21 metals, its reflectance near 633 nm missed the measured one by 4 percentage points in the median, but by 19 to 28 in copper, TiN and AuAl₂, and in an earlier test by 38 in VN."}, "notes": ["The spectrum is that of independent particles, without local fields or spin–orbit coupling. The free electrons' damping isn't calculated, but taken as 0.1 eV. The transitions between bands are smeared by 0.1 eV, and their lifetimes, which would smooth peaks and dips, are left out.", "A reflectance is a flat surface's at normal incidence, and the colour is that of its mirror reflection in daylight. They and ε are means over polarisations. The film is free-standing and has that mean ε, and the sunlight is AM1.5G. The sphere is far smaller than the wavelength, and a value for a range is a mean over photon energy. The dip is the lowest clear local minimum from 390 to 750 nm, and its place is only rough.", "The lowest plasmon is taken as the first energy at which ε₁ rises through zero with an ε₂ under 2, or under 5 if that zero is sharp. The strongest peak of energy loss can lie far higher. Over 8 eV ε₁ often grazes zero, so the plasmon can be many eV wide, and another zero could have counted. Its energy hasn't been tested against measurement."], "structure": {"cell": {"a": 4.102, "c": 10.68}, "sites": [["Y", "2a", 0, 0, 0], ["Pt", "2c", 0, 0.5, 0.25], ["Zn", "2d", 0, 0.5, 0.75], ["Ge", "4e", 0, 0, 0.3866]], "relaxed_in": "r²SCAN", "starting_structure": "a guess, made by putting other elements into a known structure and scaling its cell"}, "values": {"unscreened_plasma_energy_of_free_electrons_eV": 4.32, "least_unscreened_plasma_energy_over_polarisations_eV": 3.77, "polarisation_of_plasmon_and_onset": "across c", "lowest_plasmon_eV": 16.01, "interband_onset_eV": 0.47, "reflectance_percent": {"450 nm": 51, "550 nm": 49, "633 nm": 53, "650 nm": 53}, "permittivity_at_633_nm": {"ε1": 0.16, "ε2": 19}, "dip_in_reflectance": {"wavelength_nm": 510, "reflectance_percent": 46}, "interband_ε2": {"0.5 eV": 1.9, "0.75 eV": 13, "1 eV": 30, "1.25 eV": 43, "1.5 eV": 30, "2 eV": 19, "3 eV": 15, "5 eV": 8.6}, "colour_CIELAB": {"L*": 76, "a*": 5, "b*": 0, "C*": 5}, "sunlight_absorbed_by_an_opaque_piece_percent": 45, "daylight_through_a_10_nm_film_percent": 26, "width_of_hyperbolic_range_eV": 0.03, "absorption_of_a_small_sphere_in_water_um2_per_um3": {"400 to 700 nm": 14, "700 to 1350 nm": 4.3}, "mean_interband_ε2_from_800_to_2500_nm": 26}, "ground_state": {"method": "r²SCAN", "program": "dft", "energy_above_hull_meV_per_atom": 49, "magnetic_order": "none"}, "notes_on_the_results": {"notes": ["The free electrons' plasma energy is 4.32 eV (4.6 across c and 3.8 along c). The plasmon is given for light polarised across c, where the crystal conducts best. That polarisation's ε₁ first rises through zero at 0.74 eV, but with an ε₂ of 14 that is too damped to count as a plasmon. The lowest zero that is sharp, or has little loss, is the plasmon at 16.01 eV.", "Up to 8 eV, the mean ε₂ of the transitions between bands has a local peak of 45 at 1.2 eV. For light polarised across c, the ε₂ of the transitions between bands first reaches 1 at 0.47 eV. A clear window, in which it stays under 1 just above the plasmon, is looked for only where the plasmon lies under 5 eV.", "At 633 nm, by axis, ε is 3.6 + 17i across c and −6.7 + 24i along c. Depending on the polarisation, it reflects 48% across c and 62% along c, a contrast of 14 points.", "The absorption of a small sphere of it in water has no strong, clear peak between 0.5 and 5 eV, but rises to 59 μm² per μm³ by 5 eV. The sphere's plasmon needs ε₁ near −3.5 and a small ε₂.", "From 1.79 eV to 3.33 eV, ε₁ is negative for one polarisation and positive for another, and that is the widest of several such stretches. But to count as hyperbolic it has to be larger in size than ε₂ in both, and no such range is 0.05 eV wide. Within that stretch it comes nearest at 2.78 eV, where ε is 4.0 + 18i across c and −3.6 + 16i along c."]}, "run_times": {"this_property": ["r²SCAN single point with independent-particle optics (5 atoms, 800 k-points, 400-point k-mesh for the optics, 72 bands, k·p interpolation between the k-points): 44 s on 4 vCPUs (AMD EPYC)."]}}